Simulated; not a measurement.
{"formula": "Sr2RuNbO6", "space_group": "I4/m", "property": "electric field gradients and quadrupole couplings", "method": {"name": "r²SCAN", "program": "dft", "known_error": "In our tests on 74 crystals, none a known magnet or with a U, 83 quadrupole couplings lay typically 10% from the measured ones, but small ones can be far off, and in four salts with nearly degenerate d orbitals Fe's Mössbauer splittings were mostly 1.6 to 3 times too large."}, "notes": ["The gradients are for atoms at rest. Vzz is the tensor's principal value of largest size. A coupling is the size of eQVzz/h, for the isotope's tabulated quadrupole moment Q (Stone, IAEA, INDC(NDS)-0833, 2021). A site's number counts its element's sites in the structure's order.", "The gradients are those of the magnetic state, whose order, uneven filling of the orbitals or slight distortion can give a site a gradient or an asymmetry that the structure's symmetry forbids. Where it makes a site's atoms differ, the largest is given. An NQR line leaves out the hyperfine field of that order, which would split it.", "The remaining notes are on the crystal's structure and ground state.", "Without a U, r²SCAN can turn an insulating oxide or halide with moments into a metal.", "r²SCAN can give a metal moments that are too large, or that the real one lacks, and can choose the wrong order."], "caution": "Some of these results are doubtful; see the notes after them.", "values": {"sites": {"Sr": {"Vzz_1e21_V_per_m2": -2.49, "asymmetry": 0.0, "isotope": "87Sr", "quadrupole_coupling_size_MHz": 18.4, "highest_NQR_line_MHz": 3.07}, "Ru": {"Vzz_1e21_V_per_m2": -5.04, "asymmetry": 0.0, "isotope": "101Ru", "quadrupole_coupling_size_MHz": 56.0, "highest_NQR_line_MHz": 16.8}, "Nb": {"Vzz_1e21_V_per_m2": 0.04, "asymmetry": 0.0, "Vzz_axis": "along c (towards a neighbouring O)", "isotope": "93Nb", "quadrupole_coupling_size_MHz": 0.312, "highest_NQR_line_MHz": 0.052}, "O1": {"Vzz_1e21_V_per_m2": 4.8, "asymmetry": 0.0, "isotope": "17O", "quadrupole_coupling_size_MHz": 2.97, "highest_NQR_line_MHz": 0.891}, "O2": {"Vzz_1e21_V_per_m2": 4.78, "asymmetry": 0.17, "isotope": "17O", "quadrupole_coupling_size_MHz": 2.96, "highest_NQR_line_MHz": 0.883}}}, "structure": {"cell": {"a": 5.59, "c": 8.038}, "sites": [["Sr", "4d", 0, 0.5, 0.25], ["Ru", "2a", 0, 0, 0], ["Nb", "2b", 0, 0, 0.5], ["O", "4e", 0, 0, 0.2535], ["O", "8h", 0.2185, 0.2851, 0]], "relaxed_in": "r²SCAN", "starting_structure": "a calculated one, made by putting other elements into a structure from the Materials Project or the Crystallography Open Database and relaxing it with the learned potential PET-OMat"}, "ground_state": {"method": "r²SCAN", "program": "dft", "energy_above_hull_meV_per_atom": 7, "magnetic_order": "ferromagnetic"}, "notes_on_the_results": {"notes": ["At Nb, a coarser mesh of k-points changes the gradient by 25%.", "By Löwdin's projections, Nb's d orbitals hold 3.22 electrons, and dxy + dx²−y² − (dxz + dyz)/2 − dz² is −0.02, with z along the axis of Vzz. These counts move charge from anions to cations, so they compare only between sites with like neighbours, and to about 0.03 electron. A positive imbalance makes Vzz more positive, but uneven p orbitals, which aren't counted, often outweigh it.", "At Sr, Ru, O1 and O2, a coarser mesh of k-points may change the gradient by up to a quarter, or by 0.04 × 10²¹ V/m² where it is small.", "The remaining notes are on the crystal's structure and ground state.", "The Ru ions lie on a symmetry axis and, by a rough count from the net moment, may have their d level partly filled. Uniform strains that split it led to no clearly lower state, but no run started from a Jahn–Teller distortion that alternates from ion to ion. So r²SCAN could have missed a gap that needs such a distortion, or an order of the orbitals or charges.", "The ground state leaves out spin–orbit coupling, which is strong on Ru, and can change or remove the moments, and with them the order and any gap."]}, "run_times": {"this_property": ["r²SCAN single point with electric field gradients, 2 runs (10 atoms, spin-polarised): 35 s (12×12×12 k-mesh) and 57 s (15×15×15 k-mesh) on 16 vCPUs (AMD EPYC).", "r²SCAN single point (10 atoms, 1,024 k-points, spin-polarised): 34 s on 16 vCPUs (AMD EPYC).", "Together these used 34 vCPU-minutes."]}}